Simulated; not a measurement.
{"material": "amorphous SiO₂/largely crystalline HfO₂ with an oxide layer of 75% Sr and 25% Lu", "family": "dipole layers between amorphous silica and largely crystalline hafnia", "design": {"dopant": "Sr", "codopant": "Lu", "share": 25}, "added_cations_1e14_per_cm2": {"Lu": 1.81, "Sr": 5.44}, "method": "Learned potentials made this structure. NEP89 quenched the two films, and PET-MAD relaxed them, and then, with every mass set to 25 u, melted the middle of the stack at 5000 K, held it at 3200 K for 4.5 ps, cooled it to 1400 K in 9 ps and then to 100 K, and relaxed it. r²SCAN at 500 eV (PAW, Γ point, dipole correction) then relaxed it for up to 12 steps, towards 0.12 eV/Å. Atoms tagged 0 stayed where the potentials put them, and those tagged 2 moved as one body. The undoped stacks' and crystalline oxides' values were calculated beforehand in the DFT code, with the same PAW files. A threshold shift is the vacuum step of a blank, which is the same stack with a layer of HfO₂, less this stack's.", "check_against_measurements": "This method missed its check: for six elements, differences between mean shifts were 0.32 V off, where 0.25 was allowed and predicting no change gives 0.44. That supports a large change's direction, and not its size. The other quantities are unchecked. No measured shift was compared for Lu. Measured with Sr alone, in other stacks: the most negative of five caps of unknown dose (Kirsch et al., Applied Physics Letters, 2008), whose shifts were 0.25 to 0.6 V in size (Sivasubramani et al., VLSI Symposium 2007).", "limits": "There is no silicon channel, gate metal or fixed charge, and the layer was put at the interface by hand. The potentials have no explicit long-range electrostatics. PET-MAD's energies favour large dipoles more than r²SCAN's do, so it probably exaggerates differences between layers. The slab's free faces can set its gap. The melt's height is fixed by an assumed volume for each oxide, which the added thickness mostly repeats.", "note": "This is one small glass. Its step scatters from glass to glass by 0.6 to 1.2 V, depending on the layer, so only the mean of many is a prediction. A state's shares are as the DFT code divides it among the atoms, and another division would give other shares.", "zero_of_the_shifts": "The blank only adds HfO₂ to HfO₂, which should shift nothing, yet its vacuum step lies 0.26 ± 0.05 V from that of the stack with no layer, for an unknown cause. So the zero of these shifts is unsure by about that much, and those from the blank were mostly more negative than the measured ones.", "threshold_shift_of_all_cells_V": {"mean": -1.041, "standard_error": 0.085, "cells": 128, "mean_from_the_stack_with_no_layer": -0.776}, "r2SCAN": {"vacuum_step_hafnia_less_silica_eV": -1.255, "slab_gap_eV": 3.762, "highest_filled_state_shares": {"O": 0.94, "Si": 0.0, "Hf": 0.04, "Sr": 0.01, "Lu": 0.01}, "lowest_empty_state_shares": {"O": 0.41, "Si": 0.0, "Hf": 0.59, "Sr": 0.0, "Lu": 0.0}, "threshold_shift_V": -0.097, "largest_force_left_eV_per_angstrom": 0.061, "dopants": {"Lu": {"effective_coordination_number": 4.75, "oxygen_bond_angstrom": 2.18, "share_of_its_oxygens_on_Si": 0.0, "share_of_its_oxygens_on_Hf": 1.0}, "Sr": {"effective_coordination_number": 4.75, "oxygen_bond_angstrom": 2.507, "share_of_its_oxygens_on_Si": 0.33, "share_of_its_oxygens_on_Hf": 0.75}}, "Si_O_Si_bridges": 45, "oxygens_on_one_Si": 6, "O_O_bonds": 0}, "structure_from_the_learned_potentials": {"cell_angstrom": [10.5, 10.5, 29.0], "elements": "O O O O Si O O Si O Si O Si O O O O O Si Si O O Si Si Si O Si O O O Si O O O Si Si O O O Si O Si O O Si O Si O O Si O O O O O Si O O O O O O Si O Si Si O O O Si O O Si O O Hf O O O O O Hf O Hf Hf O O O Hf Hf O Hf Hf O O Hf Hf O O O O O O O O O Hf O O Hf Hf O O O O O O O Hf O O O Hf Hf Hf O Hf Hf O O O Hf O O O Hf O O O Hf O Hf O Hf O O Sr Sr Sr Sr Lu O O O O Lu O O O Sr Sr O", "tags": "11101010110011101010101001111111010100000111000000000001100111001111000111221212221211212222211111112212122121221211212111211122221221122111212211111111111111111", "positions_angstrom": [[2.677, 5.691, 11.639], [7.386, 7.521, 12.281], [10.119, 3.973, 10.174], [5.884, 2.443, 5.528], [9.893, 2.415, 10.583], [0.564, 1.267, 5.443], [6.758, 9.943, 11.645], [8.22, 1.629, 8.328], [8.984, 6.098, 9.351], [3.073, 5.998, 10.099], [4.979, 0.571, 7.293], [3.121, 4.092, 7.711], [9.356, 9.24, 11.815], [0.469, 8.931, 9.851], [1.341, 0.021, 11.728], [8.508, 2.124, 5.288], [7.817, 8.268, 9.781], [9.2, 8.319, 5.905], [1.641, 8.284, 8.985], [8.0, 7.351, 5.299], [5.553, 0.873, 9.853], [5.835, 0.018, 8.546], [7.827, 8.757, 11.341], [1.862, 1.843, 8.805], [3.276, 1.653, 5.659], [4.36, 8.039, 8.964], [5.737, 1.901, 12.265], [3.368, 4.71, 9.204], [0.058, 6.03, 11.665], [1.413, 6.44, 12.438], [8.464, 1.96, 9.884], [1.792, 6.74, 9.47], [7.012, 6.582, 7.576], [9.47, 5.332, 10.688], [3.934, 6.487, 6.198], [3.08, 8.986, 9.274], [9.583, 1.3, 7.525], [5.411, 6.386, 5.503], [4.66, 1.943, 6.478], [0.157, 7.94, 5.256], [6.974, 6.236, 5.975], [9.807, 2.208, 12.154], [2.949, 1.572, 9.98], [7.506, 6.016, 12.89], [1.915, 0.639, 7.713], [9.534, 1.0, 5.921], [1.792, 3.168, 7.843], [2.84, 7.321, 5.338], [8.152, 7.243, 8.536], [7.395, 0.229, 8.14], [2.162, 9.77, 5.452], [4.149, 7.168, 7.639], [7.429, 4.682, 5.656], [3.195, 5.057, 6.423], [1.643, 8.293, 5.835], [4.036, 10.477, 11.777], [4.409, 6.936, 10.157], [9.048, 9.944, 5.654], [7.467, 2.858, 7.57], [8.222, 5.072, 11.699], [6.189, 5.172, 13.168], [5.548, 0.557, 11.45], [4.41, 3.12, 7.567], [1.981, 0.748, 6.068], [2.708, 0.929, 11.507], [0.519, 1.69, 9.694], [5.628, 8.948, 8.747], [2.562, 2.12, 12.543], [7.337, 3.072, 5.962], [9.196, 7.953, 7.508], [1.437, 8.235, 7.432], [0.452, 9.208, 11.449], [4.424, 2.128, 17.374], [7.921, 5.934, 19.753], [2.173, 0.501, 23.316], [0.42, 6.9, 23.74], [3.395, 3.695, 14.971], [2.176, 9.748, 21.732], [8.766, 3.679, 17.693], [5.674, 9.755, 21.728], [9.172, 0.503, 23.314], [5.673, 7.228, 21.929], [8.759, 5.012, 15.928], [5.673, 0.505, 23.313], [7.338, 3.342, 20.132], [10.246, 8.634, 17.538], [5.673, 1.978, 21.923], [8.027, 2.073, 16.588], [7.424, 8.342, 22.212], [7.424, 4.46, 23.686], [5.673, 5.755, 23.317], [0.425, 3.088, 22.214], [3.924, 4.459, 23.689], [5.553, 8.886, 17.237], [9.243, 4.378, 19.514], [2.266, 5.253, 15.948], [6.334, 2.186, 15.504], [0.2, 5.26, 15.867], [7.156, 1.301, 18.298], [4.257, 5.696, 16.347], [0.423, 4.458, 23.686], [9.174, 7.223, 21.92], [8.29, 6.772, 17.124], [7.426, 6.902, 23.739], [0.841, 0.866, 18.946], [7.424, 3.092, 22.212], [2.173, 7.221, 21.926], [7.588, 8.709, 19.784], [3.922, 8.34, 22.216], [9.136, 7.511, 18.855], [7.424, 9.71, 23.687], [0.422, 9.707, 23.683], [5.581, 6.888, 18.909], [2.173, 1.971, 21.925], [2.851, 5.983, 19.413], [2.423, 9.455, 18.01], [3.921, 6.901, 23.744], [6.084, 5.229, 19.822], [9.174, 1.974, 21.925], [1.673, 0.307, 15.594], [2.116, 3.998, 17.507], [2.224, 4.168, 19.426], [3.923, 3.091, 22.214], [5.567, 8.954, 19.207], [10.445, 5.922, 18.981], [5.024, 3.709, 16.201], [2.173, 5.751, 23.318], [5.673, 4.506, 21.731], [3.923, 1.651, 23.74], [3.925, 9.709, 23.689], [0.662, 10.42, 17.216], [7.422, 1.652, 23.738], [9.171, 9.751, 21.729], [3.858, 3.102, 20.093], [5.505, 2.156, 19.01], [9.174, 4.5, 21.728], [0.423, 1.649, 23.744], [0.388, 8.316, 20.023], [1.883, 7.568, 18.728], [5.648, 4.154, 18.265], [9.173, 5.754, 23.312], [1.923, 7.064, 16.818], [0.424, 8.337, 22.211], [2.176, 4.5, 21.733], [8.53, 6.123, 14.174], [4.045, 0.077, 16.222], [4.201, 3.848, 12.668], [0.795, 2.133, 14.168], [0.046, 7.615, 15.224], [5.985, 6.76, 16.83], [9.378, 0.662, 16.611], [1.696, 6.096, 13.96], [8.98, 3.134, 15.092], [0.404, 3.363, 20.097], [2.633, 0.063, 19.8], [6.717, 4.842, 15.966], [1.25, 8.081, 12.35], [4.703, 0.35, 19.353], [7.641, 2.919, 13.091], [9.016, 0.524, 19.689], [3.728, 8.516, 20.07]]}, "structure_after_r2SCAN": {"cell_angstrom": [10.5, 10.5, 29.0], "elements": "O O O O Si O O Si O Si O Si O O O O O Si Si O O Si Si Si O Si O O O Si O O O Si Si O O O Si O Si O O Si O Si O O Si O O O O O Si O O O O O O Si O Si Si O O O Si O O Si O O Hf O O O O O Hf O Hf Hf O O O Hf Hf O Hf Hf O O Hf Hf O O O O O O O O O Hf O O Hf Hf O O O O O O O Hf O O O Hf Hf Hf O Hf Hf O O O Hf O O O Hf O O O Hf O Hf O Hf O O Sr Sr Sr Sr Lu O O O O Lu O O O Sr Sr O", "tags": "11101010110011101010101001111111010100000111000000000001100111001111000111221212221211212222211111112212122121221211212111211122221221122111212211111111111111111", "positions_angstrom": [[2.601, 5.68, 11.649], [7.336, 7.502, 12.259], [10.14, 3.99, 10.155], [5.884, 2.443, 5.528], [9.904, 2.432, 10.565], [0.564, 1.267, 5.443], [6.706, 9.92, 11.642], [8.22, 1.629, 8.328], [9.005, 6.11, 9.333], [3.025, 5.998, 10.112], [4.979, 0.571, 7.293], [3.121, 4.092, 7.711], [9.305, 9.229, 11.797], [0.392, 8.928, 9.799], [1.282, 0.017, 11.656], [8.508, 2.124, 5.288], [7.784, 8.261, 9.768], [9.2, 8.319, 5.905], [1.6, 8.282, 8.986], [8.0, 7.351, 5.299], [5.547, 0.877, 9.848], [5.835, 0.018, 8.546], [7.782, 8.74, 11.327], [1.862, 1.843, 8.805], [3.276, 1.653, 5.659], [4.323, 8.042, 8.971], [5.635, 1.852, 12.263], [3.343, 4.719, 9.206], [-0.02, 6.028, 11.705], [1.35, 6.468, 12.439], [8.461, 1.982, 9.881], [1.747, 6.738, 9.475], [7.012, 6.582, 7.576], [9.451, 5.329, 10.671], [3.934, 6.487, 6.198], [3.037, 8.982, 9.281], [9.583, 1.3, 7.525], [5.411, 6.386, 5.503], [4.66, 1.943, 6.478], [0.157, 7.94, 5.256], [6.974, 6.236, 5.975], [9.811, 2.234, 12.133], [2.936, 1.594, 9.992], [7.403, 5.967, 12.804], [1.915, 0.639, 7.713], [9.534, 1.0, 5.921], [1.792, 3.168, 7.843], [2.84, 7.321, 5.338], [8.152, 7.243, 8.536], [7.395, 0.229, 8.14], [2.162, 9.77, 5.452], [4.149, 7.168, 7.639], [7.429, 4.682, 5.656], [3.195, 5.057, 6.423], [1.643, 8.293, 5.835], [3.976, 10.418, 11.722], [4.355, 6.943, 10.169], [9.048, 9.944, 5.654], [7.467, 2.858, 7.57], [8.158, 5.054, 11.614], [6.068, 5.141, 13.006], [5.483, 0.52, 11.432], [4.41, 3.12, 7.567], [1.981, 0.748, 6.068], [2.658, 0.898, 11.496], [0.507, 1.69, 9.668], [5.593, 8.955, 8.767], [2.51, 2.051, 12.567], [7.337, 3.072, 5.962], [9.196, 7.953, 7.508], [1.437, 8.235, 7.432], [0.395, 9.209, 11.398], [4.171, 2.036, 17.293], [7.571, 5.806, 19.629], [1.826, 0.35, 23.201], [0.073, 6.748, 23.625], [3.142, 3.649, 14.91], [1.829, 9.596, 21.617], [8.461, 3.528, 17.594], [5.326, 9.604, 21.614], [8.825, 0.351, 23.199], [5.326, 7.077, 21.814], [8.549, 4.845, 15.869], [5.326, 0.353, 23.198], [6.968, 3.201, 20.026], [9.899, 8.607, 17.493], [5.326, 1.827, 21.808], [7.742, 1.931, 16.474], [7.077, 8.19, 22.097], [7.076, 4.308, 23.57], [5.326, 5.603, 23.202], [0.077, 2.936, 22.099], [3.577, 4.307, 23.574], [5.362, 8.842, 17.102], [8.882, 4.222, 19.43], [2.058, 5.231, 15.918], [6.028, 2.081, 15.415], [0.001, 5.094, 15.723], [6.861, 1.185, 18.183], [4.05, 5.673, 16.247], [0.076, 4.306, 23.57], [8.826, 7.072, 21.804], [8.118, 6.642, 17.003], [7.079, 6.75, 23.624], [0.578, 0.799, 18.867], [7.077, 2.94, 22.096], [1.826, 7.069, 21.811], [7.293, 8.579, 19.672], [3.575, 8.188, 22.101], [8.903, 7.359, 18.777], [7.076, 9.558, 23.572], [0.074, 9.556, 23.568], [5.29, 6.826, 18.736], [1.826, 1.819, 21.81], [2.659, 5.806, 19.401], [2.167, 9.403, 17.968], [3.574, 6.749, 23.629], [5.708, 5.192, 19.72], [8.827, 1.822, 21.81], [1.449, 0.296, 15.549], [1.89, 3.902, 17.417], [1.87, 4.037, 19.334], [3.575, 2.939, 22.099], [5.317, 8.868, 19.064], [10.117, 5.713, 18.916], [4.773, 3.629, 16.143], [1.826, 5.599, 23.203], [5.325, 4.355, 21.616], [3.575, 1.499, 23.625], [3.577, 9.557, 23.574], [0.433, 10.337, 17.149], [7.075, 1.5, 23.623], [8.824, 9.6, 21.614], [3.437, 2.848, 19.972], [5.238, 2.057, 18.94], [8.827, 4.349, 21.613], [0.076, 1.497, 23.628], [0.122, 8.112, 19.932], [1.774, 7.496, 18.791], [5.304, 4.077, 18.202], [8.826, 5.602, 23.197], [1.641, 6.962, 16.892], [0.077, 8.185, 22.096], [1.828, 4.348, 21.618], [8.358, 6.015, 14.128], [3.846, 0.037, 16.075], [4.103, 3.797, 12.65], [0.743, 2.243, 14.215], [-0.271, 7.493, 15.274], [5.809, 6.705, 16.666], [9.13, 0.573, 16.573], [1.583, 6.18, 13.976], [8.734, 2.998, 15.009], [0.044, 3.204, 19.998], [2.38, 0.082, 19.743], [6.49, 4.73, 15.882], [1.24, 8.089, 12.246], [4.466, 0.239, 19.273], [7.588, 2.88, 12.929], [8.733, 0.362, 19.526], [3.435, 8.398, 19.955]]}, "run_times": ["melt and quench of 2 cells with the learned potential PET-MAD, 64 runs (161 atoms): 2,335 to 5,266 s each on 4 vCPUs (AMD EPYC, Intel Xeon).", "r²SCAN relaxation, 128 runs (161 atoms): 110 to 1,275 s each on 16 vCPUs (AMD EPYC, Intel Xeon).", "HSE06 single point, 4 runs (161 atoms): 382 to 676 s each on 16 vCPUs (AMD EPYC)."]}